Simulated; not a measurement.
{"formula": "Sc2MoMn5B2", "space_group": "P4/mbm", "property": "relaxed structure and formation energy", "method": {"name": "r²SCAN", "program": "dft", "known_error": "On magnetic metals in our tests, it missed measured formation enthalpies by 0.08 eV per atom and volumes by 2% on average. Its competing phases and elements may have used any of our builds. Put on one zero, their energies agreed within 0.13 meV per atom in nine of ten, but about one magnetic run in fifty ended in another state."}, "notes": ["A learned potential took the relaxation's first steps, and DFT finished it. No distortion of lower symmetry was looked for, except any that an order of spins or orbitals brings, so the crystal may be unstable against one.", "The hull is built from a list of measured and predicted phases of these elements, in the same method. Most of those were relaxed by a learned potential and then loosely by DFT, which in a few left the potential's cell as it was.", "In our tests the cohesive energies of 22 transition metals missed by 0.4 eV per atom on average, and a compound carries its elements' errors in proportion.", "The states at the Fermi level are averaged over about 0.1 eV.", "A label such as Mn1 counts that element's sites, in the structure's order.", "Our list of phases has no other structure of this formula, so none was compared.", "r²SCAN can give a metal moments that are too large, or that the real one lacks, and can choose the wrong order."], "values": {"formation_energy_eV_per_atom": -0.218, "energy_above_hull_meV_per_atom": 112, "cohesive_energy_eV_per_atom": 4.44, "band_gap_eV": 0.0, "states_at_fermi_level_per_eV_per_atom": 0.52, "unenhanced_sommerfeld_coefficient_mJ_per_K2_per_mol_of_atoms": 1.23, "density_g_per_cm3": 6.16, "volume_Å3_per_atom": 13.0, "magnetic_order": "ferrimagnetic", "kind_of_order_is_decided_in_this_method": true, "net_moment_μB_per_formula_unit": 10.13, "dimensions_of_bonding": 3, "is_polar": false, "nearest_neighbours_Å": {"Mn–B": 2.18, "Mo–Mn": 2.61, "Sc–B": 2.67}, "neighbours": {"Sc": "3 B (1 at 2.67 and 2 at 2.72 Å), 10 Mn (2 at 2.75, 4 at 2.84 and 4 at 2.88 Å), 2 Sc at 3.13 Å and 2 Mo at 3.36 Å", "Mo": "8 Mn at 2.61 Å, 2 Mo at 3.13 Å and 4 Sc at 3.36 Å", "Mn1": "4 B at 2.18 Å, 4 Mn at 2.63 Å and 4 Sc at 2.75 Å", "Mn2": "2 B at 2.20 Å (90° apart), 2 Mo at 2.61 Å, 4 Mn (1 at 2.63, 1 at 2.74 and 2 at 2.96 Å) and 4 Sc (2 at 2.84 and 2 at 2.88 Å)", "B": "6 Mn (2 at 2.18 and 4 at 2.20 Å) and 3 Sc (1 at 2.67 and 2 at 2.72 Å)"}, "lowest_mixture_of_other_formulas": [{"formula": "Sc6Mn23", "space_group": "Fm-3m", "share_of_atoms": 0.369, "formation_energy_eV_per_atom": -0.098, "structure_is_by_analogy": true}, {"formula": "ScMn2", "space_group": "Fd-3m", "share_of_atoms": 0.251, "formation_energy_eV_per_atom": -0.138, "structure_is_by_analogy": true}, {"formula": "Mo2MnB2", "space_group": "P4/mbm", "share_of_atoms": 0.2, "formation_energy_eV_per_atom": -0.499, "structure_is_from": "the Materials Project"}, {"formula": "Sc2MoB6", "space_group": "R-3m", "share_of_atoms": 0.18, "formation_energy_eV_per_atom": -0.885, "structure_is_from": "our own calculations"}], "energy_above_that_mixture_meV_per_atom": 112}, "structure": {"cell": {"a": 9.116, "c": 3.128}, "sites": [["Sc", "4g", 0.1754, 0.6754, 0], ["Mo", "2a", 0, 0, 0], ["Mn", "2c", 0, 0.5, 0.5], ["Mn", "8j", 0.0683, 0.2194, 0.5], ["B", "4g", 0.3823, 0.8823, 0]], "relaxed_in": "r²SCAN", "before_relaxation": {"source": "a calculated one from the Alexandria database", "space_group": "P4/mbm", "cell": {"a": 9.013, "c": 3.032}, "sites": [["Sc", "4g", 0.1753, 0.6753, 0], ["Mo", "2a", 0, 0, 0], ["Mn", "2c", 0, 0.5, 0.5], ["Mn", "8j", 0.0675, 0.2185, 0.5], ["B", "4g", 0.381, 0.881, 0]]}}, "notes_on_the_results": {"notes": ["The formation energy is relative to hcp Sc (ferromagnetic in r²SCAN, unlike the real metal; the moments lower that metal by about 40 meV per Sc atom), bcc Mo, antiferromagnetic δ-Mn (lower in r²SCAN than its usual form) and α-rhombohedral B."]}, "run_times": {"relaxation_and_ground_state": ["The learned potential PET-OMat, first guess at the structure, which DFT may not use (20 atoms): 8 s on 4 vCPUs (AMD EPYC).", "r²SCAN single point (20 atoms, 40 k-points, spin-polarised): 2.1 min on 4 vCPUs (Intel Xeon).", "r²SCAN single point, 2 runs (20 atoms, spin-polarised, light settings): 39 s (144 k-points) and 41 s (162 k-points) on 16 vCPUs (Intel Xeon).", "r²SCAN relaxation, 2 runs (spin-polarised, 7 steps): 51 s (20 atoms, 144 k-points) and 84 s (40 atoms, 72 k-points) on 16 vCPUs (Intel Xeon).", "r²SCAN single point (20 atoms, 162 k-points, light settings): 32 s on 4 vCPUs (Intel Xeon).", "r²SCAN single point, 71 runs (spin-polarised): from 6 s (20 atoms, 162 k-points, light settings) to 2.2 min (40 atoms, 90 k-points, light settings) on 16 vCPUs, summing to 41 min.", "r²SCAN single point with band energies (20 atoms, 320 k-points, bands at 114 k-points, spin-polarised): 50 s on 16 vCPUs (Intel Xeon).", "Together these used 12 vCPU-hours."]}}